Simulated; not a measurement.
{"formula": "AgMgInF6", "space_group": "P4_2nm", "property": "point defect", "of": {"defect": "interstitial F"}, "method": {"name": "r²SCAN supercell at one k-point, searched from several starting structures in PBEsol, corrected for its size, and set against HSE06's band edges", "program": "VASP 6.6.1, with our DFT code for the band edges and the permittivity, and pydefect 0.10.1 for the correction"}, "notes": ["Charges from +1 to −1 were calculated, in a supercell of 72 atoms whose images lie 10.1 Å apart. There, at one mean-value k-point, away from Γ, VASP relaxed eight defect structures with PBEsol, and then, with r²SCAN, the best at each charge that the defect held. A relaxation stops, often at its first step in the second functional, once it is predicted to gain under 4 meV more in the first or 8 meV in the second, and that gain is counted. One that runs out of steps may have up to 50 meV left. The size correction (after Kumagai and Oba) uses a static permittivity of 5.4 to 6.4 by axis.", "Only its likeliest places were calculated, so a lower one may have been missed. Only the nearest neighbours are listed, so longer bonds may be left out.", "The remaining notes are on the crystal's structure and ground state.", "r²SCAN puts Cu's and Ag's filled d levels too high, so such a compound's gap is typically 1 to 2 eV too narrow, and can close."], "caution": "Some of these results are doubtful; see the notes after them.", "structure": {"cell": {"a": 5.036, "c": 9.84}, "sites": [["Ag", "2a", 0, 0, 0], ["Mg", "2a", 0, 0, 0.3309], ["In", "2a", 0, 0, 0.6697], ["F", "4c", 0.1721, 0.1721, 0.4954], ["F", "4c", 0.2102, 0.2102, 0.1954], ["F", "4c", 0.2222, 0.2222, 0.8083]], "relaxed_in": "r²SCAN", "starting_structure": "a calculated one from the Alexandria database"}, "values": {"stable_charges": null, "transition_levels": null, "formation_energy_with_fermi_level_at_valence_band_top_eV": null, "formation_energy_with_fermi_level_in_mid_gap_eV": null}, "ground_state": {"method": "r²SCAN", "program": "our DFT code", "energy_above_hull_meV_per_atom": 39, "magnetic_order": "none"}, "notes_on_the_results": {"notes": ["The band edges are HSE06's, by our DFT code, 3.6 eV apart. Aligned by the mean electrostatic potential, HSE06's valence-band top lies 1.09 eV below r²SCAN's, and its conduction-band bottom 0.49 eV above r²SCAN's, whose gap is 2.03 eV with the supercell's settings. Unless it is said below, a deep level stays put while those edges move, so its depth changes by that edge's shift.", "The defect's levels aren't settled, since at a charge of +1 a run didn't finish or didn't settle.", "The study goes on without counting those runs of the defect, so none of the numbers below is settled. That leaves no calculated state at a charge of +1, though one there may be stable. It may lie far lower, so any formation energy below may be far too high, and any charge beyond those that were calculated is a guess. As the Fermi level rises through the gap, the defect's charge goes from 0 to −1. (0/−1) lies 1.88 eV above the valence-band top and 1.73 eV below the conduction-band bottom: its hole traps itself on a single Ag (one with 7 F neighbours). That comes from the closed shell's own orbital, counted from the band edge, which avoids the self-interaction that spreads such a carrier. This level moves with that edge, so HSE06's shift is no part of its depth.", "At a charge of −1, it has 2 In at 2.31 Å, 2 Ag at 2.52 Å and 6 F at 2.54 to 2.78 Å. At a charge of 0 the defect has the trapped hole. 83% of its orbital is on one Ag. The Ag's 7 bonds to F, of 2.39 to 2.59 Å, change by between −0.31 and +0.02 Å.", "Formation energy, not settled: −0.34 eV with the Fermi level in mid-gap (−0.34 eV at the valence-band top and −2.07 eV at the conduction-band bottom), under the conditions of growth that favour the defect most, with a chemical potential, counted from the element at 0 K, of −1.56 eV for F, in equilibrium with solid InF₃ from the Materials Project, solid Ag₂InF₅ from Alexandria and solid AgF₂ from the Materials Project. Under the conditions that favour it least, it costs 0.75 eV more. Where the energy is below zero, the defect would form until it had moved the Fermi level. These energies put the crystal 39 meV per atom above its competing phases of other formulas, so it is taken as level with them, which narrows the chemical potentials' range or fixes them.", "At a charge of 0 the defect can capture an electron from the conduction-band bottom, which frees 1.73 eV. Its luminescence isn't settled, since its levels aren't, so these numbers are only for information. The atoms then move, by 3.3 amu^½ Å in mass-weighted distance, and give 1.42 eV to phonons, so the emission peaks at 0.31 eV. Of that relaxation, 0.47 eV is the correction for the cell's size, mostly for the ions' polarisation beyond it. The motion and its forces are only those within the cell. By the forces that set off that motion, the phonons' mean energy is 48 meV, and so the Huang–Rhys factor is 30. That makes the band 0.61 eV wide at half its height in the cold, and 0.72 eV at 300 K. The two states' parabolas cross 0.02 eV up, which is the classical barrier to capture without light. Any error in HSE06's gap passes into these energies.", "At a charge of +1 at least one starting structure didn't settle, or rearranged the whole cell, and is left out."], "on_the_method": {"known_error": "This sort of defect wasn't checked systematically, but donors' levels deeper than 0.1 eV were 0.4 eV from measured ones on average, and anion vacancies' 0.6 eV; formation energies were 0.5 eV off for Schottky and Frenkel pairs, nearly all in halides, and a like calculation of neutral oxygen vacancies was 0.8 eV off."}}, "run_times": {"this_property": ["Our DFT code, r²SCAN single point (18 atoms, 75 k-points): 11 s on 4 vCPUs (AMD EPYC).", "Our DFT code, HSE06 single point with band energies (18 atoms, 75 k-points, bands at 1 k-point): 77 s on 16 vCPUs (AMD EPYC).", "Our DFT code, r²SCAN single point with band energies (18 atoms, 64 k-points, bands at 4 k-points): 13 s on 4 vCPUs (AMD EPYC).", "Our DFT code, r²SCAN DFPT Γ-point phonons, permittivity and Born charges with their ground state (18 atoms, 64 k-points, further k-points of its own for the field's response): 54 s on 16 vCPUs (AMD EPYC).", "pydefect, finite-size charge corrections, 14 runs: 2 to 3 s each on 4 vCPUs, summing to 29 s.", "Its runs, timed or not, include those on the perfect crystal, and any on an element, but not those behind its hull of competing phases."]}}